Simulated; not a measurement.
{"material": "amorphous SiO₂/largely crystalline HfO₂ with an oxide layer of 50% Bi and 50% Ca", "family": "dipole layers between amorphous silica and largely crystalline hafnia", "design": {"dopant": "Ca", "codopant": "Bi", "share": 50}, "added_cations_1e14_per_cm2": {"Bi": 3.63, "Ca": 3.63}, "method": "Learned potentials made this structure. NEP89 quenched the two films, and PET-MAD relaxed them, and then, with every mass set to 25 u, melted the middle of the stack at 5000 K, held it at 3200 K for 4.5 ps, cooled it to 1400 K in 9 ps and then to 100 K, and relaxed it. r²SCAN at 500 eV (PAW, Γ point, dipole correction) then relaxed it for up to 12 steps, towards 0.12 eV/Å. Atoms tagged 0 stayed where the potentials put them, and those tagged 2 moved as one body. The undoped stacks' and crystalline oxides' values were calculated beforehand in the DFT code, with the same PAW files. A threshold shift is the vacuum step of a blank, which is the same stack with a layer of HfO₂, less this stack's.", "check_against_measurements": "This method missed its check: for six elements, differences between mean shifts were 0.32 V off, where 0.25 was allowed and predicting no change gives 0.44. That supports a large change's direction, and not its size. The other quantities are unchecked. No measured shift was compared for Bi. No measured shift was compared for Ca.", "limits": "There is no silicon channel, gate metal or fixed charge, and the layer was put at the interface by hand. The potentials have no explicit long-range electrostatics. PET-MAD's energies favour large dipoles more than r²SCAN's do, so it probably exaggerates differences between layers. The slab's free faces can set its gap. The melt's height is fixed by an assumed volume for each oxide, which the added thickness mostly repeats.", "note": "This is one small glass. Its step scatters from glass to glass by 0.6 to 1.2 V, depending on the layer, so only the mean of many is a prediction. A state's shares are as the DFT code divides it among the atoms, and another division would give other shares.", "zero_of_the_shifts": "The blank only adds HfO₂ to HfO₂, which should shift nothing, yet its vacuum step lies 0.26 ± 0.05 V from that of the stack with no layer, for an unknown cause. So the zero of these shifts is unsure by about that much, and those from the blank were mostly more negative than the measured ones.", "threshold_shift_of_all_cells_V": {"mean": -0.897, "standard_error": 0.081, "cells": 127, "mean_from_the_stack_with_no_layer": -0.626}, "r2SCAN": {"vacuum_step_hafnia_less_silica_eV": 1.238, "slab_gap_eV": 1.972, "highest_filled_state_shares": {"O": 0.95, "Si": 0.0, "Hf": 0.04, "Ca": 0.0, "Bi": 0.01}, "lowest_empty_state_shares": {"O": 0.52, "Si": 0.47, "Hf": 0.0, "Ca": 0.01, "Bi": 0.0}, "threshold_shift_V": -2.934, "largest_force_left_eV_per_angstrom": 0.553, "dopants": {"Bi": {"effective_coordination_number": 3.42, "oxygen_bond_angstrom": 2.192, "share_of_its_oxygens_on_Si": 0.36, "share_of_its_oxygens_on_Hf": 0.64}, "Ca": {"effective_coordination_number": 5.1, "oxygen_bond_angstrom": 2.387, "share_of_its_oxygens_on_Si": 0.33, "share_of_its_oxygens_on_Hf": 0.71}}, "Si_O_Si_bridges": 44, "oxygens_on_one_Si": 8, "O_O_bonds": 0}, "structure_from_the_learned_potentials": {"cell_angstrom": [10.5, 10.5, 29.0], "elements": "O O O O O Si Si O O O O O O O Si O O Si O O O Si Si Si Si O O Si O O O Si O Si O O O O O O O Si O O O Si O Si O O Si Si O O Si O Si O O Si Si O O O Si O Si O O Si O Si O O O O Hf Hf O Hf Hf O O O O O O O O Hf O O Hf Hf O Hf O Hf Hf O O O Hf O Hf Hf O Hf O Hf O O O O Hf O Hf Hf O Hf O Hf O Hf O O O O O O O O O O O O O O O Hf Hf Hf O O O Ca Ca Bi Bi Bi O O O O O O O Ca O O Bi Ca", "tags": "000100001100000111100001011101001111100100100110101111101101001110011110211212212211111222212122211111211222112122121222111211122212112221212112111111111111111111", "positions_angstrom": [[8.595, 2.858, 5.18], [7.49, 2.323, 7.49], [4.572, 2.184, 7.774], [1.189, 6.089, 12.689], [8.938, 7.068, 8.431], [7.246, 3.088, 6.081], [4.482, 1.883, 6.185], [7.182, 4.684, 6.363], [7.649, 3.128, 11.706], [5.41, 10.323, 8.782], [0.291, 10.341, 7.844], [3.583, 8.041, 5.728], [9.866, 8.601, 6.138], [5.073, 6.066, 6.292], [10.054, 2.414, 5.782], [10.18, 3.901, 11.62], [2.026, 5.9, 15.196], [5.503, 1.395, 8.808], [5.576, 1.579, 12.619], [5.875, 2.416, 5.501], [7.478, 7.368, 6.33], [3.532, 6.531, 6.332], [8.811, 2.454, 8.412], [5.204, 6.254, 9.609], [6.568, 6.095, 6.866], [8.739, 3.705, 9.368], [2.45, 7.821, 11.279], [0.914, 3.03, 12.299], [2.935, 6.519, 7.852], [3.951, 5.105, 9.446], [10.207, 0.818, 5.444], [3.209, 9.513, 6.315], [2.194, 2.942, 11.372], [0.36, 0.163, 13.32], [1.598, 10.007, 12.489], [3.435, 10.004, 10.45], [8.868, 1.126, 9.231], [2.65, 5.409, 5.518], [6.499, 6.269, 8.487], [5.982, 2.131, 10.099], [4.184, 0.282, 5.94], [2.167, 3.931, 6.059], [1.417, 5.639, 9.99], [8.343, 9.506, 7.957], [10.048, 2.59, 7.392], [8.891, 7.049, 10.123], [0.142, 1.645, 12.703], [9.527, 10.202, 8.854], [8.389, 5.669, 10.815], [0.786, 3.398, 5.356], [2.117, 5.225, 13.764], [2.888, 9.314, 11.858], [9.892, 9.751, 10.324], [4.726, 7.83, 9.496], [1.253, 6.727, 11.233], [2.064, 4.099, 7.693], [4.136, 9.285, 9.196], [5.663, 5.921, 11.11], [1.741, 9.798, 5.72], [8.748, 4.088, 10.95], [8.673, 8.107, 7.162], [3.147, 9.31, 7.918], [10.341, 7.329, 10.79], [6.84, 8.815, 13.258], [8.67, 9.656, 11.44], [3.262, 2.797, 5.654], [2.335, 5.307, 8.764], [8.002, 8.25, 10.851], [7.625, 0.392, 11.378], [6.781, 1.747, 11.611], [9.517, 9.734, 12.833], [0.245, 10.005, 6.254], [3.916, 2.738, 23.754], [5.215, 2.912, 20.232], [7.505, 2.112, 19.328], [1.474, 2.737, 23.814], [5.606, 1.147, 19.316], [2.623, 4.486, 23.389], [9.124, 7.986, 21.8], [5.464, 10.369, 14.228], [0.035, 6.236, 22.29], [9.164, 9.741, 23.75], [5.082, 6.309, 20.218], [3.698, 0.363, 18.671], [2.436, 5.717, 19.214], [8.779, 8.798, 15.701], [6.924, 0.908, 15.009], [9.164, 2.741, 23.752], [6.722, 2.738, 23.807], [2.622, 0.986, 23.388], [6.403, 0.989, 21.989], [7.778, 6.616, 17.106], [7.869, 4.488, 23.381], [4.193, 4.629, 19.369], [1.474, 9.735, 23.813], [0.037, 2.738, 22.284], [9.126, 0.995, 21.796], [0.883, 4.359, 19.408], [1.79, 1.114, 19.612], [5.853, 9.771, 20.226], [2.714, 8.249, 16.978], [5.472, 8.042, 18.044], [2.623, 7.985, 23.39], [7.869, 3.543, 16.238], [2.163, 6.178, 17.188], [5.285, 6.239, 22.28], [6.399, 4.489, 21.99], [7.87, 7.987, 23.382], [5.437, 2.218, 17.533], [7.238, 8.648, 16.951], [3.876, 0.989, 21.802], [0.069, 6.13, 20.187], [6.723, 6.239, 23.805], [3.916, 9.741, 23.759], [6.39, 7.808, 19.81], [3.874, 7.992, 21.803], [4.22, 9.478, 17.135], [7.872, 0.989, 23.38], [1.151, 0.987, 21.998], [0.038, 9.736, 22.283], [7.705, 6.263, 20.08], [7.626, 4.138, 19.874], [0.276, 2.523, 20.126], [5.285, 2.738, 22.281], [9.142, 1.039, 17.248], [1.068, 4.23, 17.405], [9.219, 4.527, 18.772], [1.149, 4.489, 22.003], [1.476, 6.236, 23.82], [3.919, 6.239, 23.756], [1.368, 1.228, 17.6], [6.724, 9.739, 23.808], [6.868, 6.219, 14.219], [8.224, 8.539, 18.816], [9.12, 4.494, 21.797], [3.872, 4.492, 21.8], [9.164, 6.238, 23.761], [5.637, 8.846, 15.635], [1.151, 7.983, 22.001], [7.241, 1.73, 16.749], [5.285, 9.739, 22.284], [9.26, 6.655, 18.744], [0.506, 10.136, 19.916], [6.401, 7.989, 21.991], [0.315, 7.091, 17.514], [8.917, 0.372, 19.506], [4.21, 3.702, 11.614], [6.415, 5.08, 16.467], [8.49, 7.642, 13.984], [0.015, 2.334, 16.325], [3.876, 4.862, 17.331], [6.232, 4.627, 18.587], [3.636, 5.128, 13.203], [4.069, 0.363, 15.62], [4.107, 9.308, 12.894], [2.689, 3.077, 19.355], [6.571, 10.448, 17.752], [3.327, 2.486, 17.02], [0.515, 0.2, 14.9], [1.351, 3.753, 13.732], [5.299, 7.019, 13.048], [0.502, 9.332, 16.78]]}, "structure_after_r2SCAN": {"cell_angstrom": [10.5, 10.5, 29.0], "elements": "O O O O O Si Si O O O O O O O Si O O Si O O O Si Si Si Si O O Si O O O Si O Si O O O O O O O Si O O O Si O Si O O Si Si O O Si O Si O O Si Si O O O Si O Si O O Si O Si O O O O Hf Hf O Hf Hf O O O O O O O O Hf O O Hf Hf O Hf O Hf Hf O O O Hf O Hf Hf O Hf O Hf O O O O Hf O Hf Hf O Hf O Hf O Hf O O O O O O O O O O O O O O O Hf Hf Hf O O O Ca Ca Bi Bi Bi O O O O O O O Ca O O Bi Ca", "tags": "000100001100000111100001011101001111100100100110101111101101001110011110211212212211111222212122211111211222112122121222111211122212112221212112111111111111111111", "positions_angstrom": [[8.595, 2.858, 5.18], [7.49, 2.323, 7.49], [4.572, 2.184, 7.774], [1.212, 5.95, 12.558], [8.938, 7.068, 8.431], [7.246, 3.088, 6.081], [4.482, 1.883, 6.185], [7.182, 4.684, 6.363], [7.662, 3.111, 11.698], [5.377, 10.335, 8.81], [0.291, 10.341, 7.844], [3.583, 8.041, 5.728], [9.866, 8.601, 6.138], [5.073, 6.066, 6.292], [10.054, 2.414, 5.782], [10.206, 3.813, 11.541], [1.901, 5.813, 15.03], [5.469, 1.399, 8.838], [5.512, 1.633, 12.58], [5.875, 2.416, 5.501], [7.478, 7.368, 6.33], [3.532, 6.531, 6.332], [8.811, 2.454, 8.412], [5.209, 6.254, 9.603], [6.568, 6.095, 6.866], [8.693, 3.718, 9.338], [2.432, 7.743, 11.173], [1.014, 2.96, 12.095], [2.935, 6.519, 7.852], [3.921, 5.13, 9.45], [10.207, 0.818, 5.444], [3.209, 9.513, 6.315], [2.253, 3.016, 11.105], [0.396, 0.086, 13.168], [1.73, 9.796, 12.643], [3.332, 9.985, 10.4], [8.913, 1.146, 9.236], [2.65, 5.409, 5.518], [6.499, 6.269, 8.487], [5.947, 2.169, 10.098], [4.184, 0.282, 5.94], [2.167, 3.931, 6.059], [1.289, 5.676, 9.862], [8.343, 9.506, 7.957], [10.048, 2.59, 7.392], [8.845, 7.031, 10.103], [0.346, 1.505, 12.391], [9.527, 10.202, 8.854], [8.417, 5.632, 10.814], [0.786, 3.398, 5.356], [2.164, 5.121, 13.633], [2.936, 9.186, 11.798], [9.669, 9.668, 10.332], [4.734, 7.83, 9.483], [1.2, 6.697, 11.159], [2.064, 4.099, 7.693], [4.125, 9.277, 9.2], [5.7, 5.843, 11.058], [1.741, 9.798, 5.72], [8.762, 4.059, 10.929], [8.673, 8.107, 7.162], [3.147, 9.31, 7.918], [10.261, 7.33, 10.865], [7.39, 8.776, 12.918], [8.386, 9.482, 11.564], [3.262, 2.797, 5.654], [2.335, 5.307, 8.764], [7.823, 8.164, 10.621], [7.515, 0.375, 11.35], [6.759, 1.757, 11.605], [9.577, 9.686, 12.741], [0.245, 10.005, 6.254], [3.772, 2.492, 23.426], [5.138, 2.721, 19.918], [7.306, 1.896, 18.864], [1.331, 2.491, 23.486], [5.34, 0.914, 19.033], [2.48, 4.24, 23.06], [8.98, 7.74, 21.472], [5.404, 10.374, 14.056], [-0.108, 5.99, 21.962], [9.021, 9.495, 23.422], [4.951, 6.075, 19.878], [3.499, 0.071, 18.386], [2.309, 5.488, 18.996], [8.898, 8.687, 15.592], [6.886, 0.728, 14.905], [9.02, 2.495, 23.424], [6.579, 2.492, 23.479], [2.479, 0.74, 23.059], [6.26, 0.743, 21.661], [7.711, 6.489, 16.8], [7.726, 4.242, 23.053], [4.061, 4.402, 19.079], [1.331, 9.489, 23.485], [-0.106, 2.492, 21.956], [8.983, 0.749, 21.468], [0.735, 4.131, 19.109], [1.659, 0.905, 19.323], [5.635, 9.52, 19.887], [2.632, 8.091, 16.769], [5.414, 7.788, 17.631], [2.48, 7.739, 23.062], [7.46, 3.425, 15.89], [2.043, 6.045, 17.009], [5.142, 5.993, 21.952], [6.256, 4.243, 21.662], [7.727, 7.741, 23.054], [5.145, 2.007, 17.281], [7.196, 8.541, 16.647], [3.732, 0.743, 21.474], [-0.08, 5.886, 19.869], [6.58, 5.993, 23.477], [3.773, 9.495, 23.431], [6.225, 7.588, 19.473], [3.731, 7.746, 21.475], [4.164, 9.294, 16.856], [7.729, 0.743, 23.051], [1.008, 0.741, 21.67], [-0.105, 9.49, 21.955], [7.548, 6.041, 19.759], [7.455, 3.947, 19.562], [0.118, 2.279, 19.8], [5.142, 2.492, 21.953], [8.956, 0.838, 16.993], [0.992, 4.082, 17.133], [9.054, 4.313, 18.452], [1.006, 4.243, 21.674], [1.333, 5.99, 23.492], [3.776, 5.993, 23.428], [1.231, 1.087, 17.31], [6.581, 9.493, 23.48], [7.302, 6.195, 13.989], [8.065, 8.383, 18.534], [8.977, 4.248, 21.469], [3.729, 4.246, 21.472], [9.021, 5.992, 23.433], [5.636, 8.644, 15.177], [1.008, 7.737, 21.673], [7.05, 1.68, 16.65], [5.142, 9.493, 21.956], [9.114, 6.456, 18.463], [0.376, 9.899, 19.429], [6.258, 7.743, 21.663], [0.202, 6.954, 17.303], [8.764, 0.214, 19.241], [4.278, 3.753, 11.552], [6.207, 5.071, 16.186], [8.998, 7.47, 13.929], [-0.158, 2.056, 16.019], [3.749, 4.722, 17.051], [6.106, 4.436, 18.217], [3.702, 5.116, 13.157], [3.968, 0.192, 15.347], [4.317, 9.15, 12.623], [2.573, 2.836, 19.057], [6.265, 10.231, 17.43], [3.072, 2.468, 16.7], [0.451, 0.26, 14.762], [1.483, 3.604, 13.555], [5.683, 7.066, 13.0], [0.451, 9.223, 16.898]]}, "run_times": ["melt and quench of 2 cells with the learned potential PET-MAD, 64 runs (162 atoms): 3,067 to 6,773 s each on 4 vCPUs (AMD EPYC, Intel Xeon).", "r²SCAN relaxation, 128 runs (162 atoms): 112 to 903 s each on 16 vCPUs (AMD EPYC, Intel Xeon).", "HSE06 single point, 4 runs (162 atoms): 463 to 796 s each on 16 vCPUs (AMD EPYC)."]}